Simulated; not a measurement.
{"formula": "K2NaCu2Br6", "space_group": "C2/m", "property": "electric field gradients and quadrupole couplings", "method": {"name": "r²SCAN+U+rVV10 (U = 3 eV on Cu)", "program": "dft", "known_error": "In our tests on 74 crystals, none a known magnet or with a U, 83 quadrupole couplings lay typically 10% from the measured ones, but small ones can be far off, and in four salts with nearly degenerate d orbitals Fe's Mössbauer splittings were mostly 1.6 to 3 times too large."}, "notes": ["The gradients are for atoms at rest. Vzz is the tensor's principal value of largest size. A coupling is the size of eQVzz/h, for the isotope's tabulated quadrupole moment Q (Stone, IAEA, INDC(NDS)-0833, 2021). A site's number counts its element's sites in the structure's order.", "The gradients are those of the magnetic state, whose order, uneven filling of the orbitals or slight distortion can give a site a gradient or an asymmetry that the structure's symmetry forbids. Where it makes a site's atoms differ, the largest is given. An NQR line leaves out the hyperfine field of that order, which would split it.", "The remaining notes are on the crystal's structure and ground state.", "r²SCAN+U+rVV10 can choose the wrong magnetic order, or give one to a crystal that really has none."], "caution": "The crystal's structure or ground state is in some doubt; see the notes after the results.", "structure": {"cell": {"a": 13.262, "b": 7.243, "c": 7.922, "beta": 119.44}, "sites": [["K", "4i", 0.2291, 0, 0.714], ["Na", "2a", 0, 0, 0], ["Cu", "4i", 0.4492, 0, 0.2949], ["Br", "4i", 0.2487, 0, 0.1386], ["Br", "8j", 0.065, 0.2471, 0.3233]], "relaxed_in": "r²SCAN+U+rVV10 (U = 3 eV on Cu)", "starting_structure": "a calculated one from the Alexandria database"}, "values": {"sites": {"K": {"Vzz_1e21_V_per_m2": -0.88, "asymmetry": 0.48, "isotope": "39K", "quadrupole_coupling_size_MHz": 1.28, "highest_NQR_line_MHz": 0.666}, "Na": {"Vzz_1e21_V_per_m2": -0.48, "asymmetry": 0.71, "isotope": "23Na", "quadrupole_coupling_size_MHz": 1.2, "highest_NQR_line_MHz": 0.647}, "Cu": {"Vzz_1e21_V_per_m2": -3.71, "asymmetry": 0.62, "Vzz_axis": "towards a neighbouring Br", "isotope": "63Cu", "quadrupole_coupling_size_MHz": 19.8, "highest_NQR_line_MHz": 10.5}, "Br1": {"Vzz_1e21_V_per_m2": 17.2, "asymmetry": 0.44, "isotope": "79Br", "quadrupole_coupling_size_MHz": 128, "highest_NQR_line_MHz": 66.1}, "Br2": {"Vzz_1e21_V_per_m2": 24.0, "asymmetry": 0.11, "isotope": "79Br", "quadrupole_coupling_size_MHz": 179, "highest_NQR_line_MHz": 89.8}}}, "ground_state": {"method": "r²SCAN+U+rVV10", "program": "dft", "energy_above_hull_meV_per_atom": 75, "magnetic_order": "antiferromagnetic", "kind_of_order_is_decided_in_this_method": false}, "notes_on_the_results": {"notes": ["By Löwdin's projections, Cu's d orbitals hold 9.73 electrons, and dxy + dx²−y² − (dxz + dyz)/2 − dz² is +0.05, with z along the axis of Vzz. These counts move charge from anions to cations, so they compare only between sites with like neighbours, and to about 0.03 electron. A positive imbalance makes Vzz more positive, but uneven p orbitals, which aren't counted, often outweigh it.", "At K, Na, Br1 and Br2, a coarser mesh of k-points may change the gradient by up to a quarter, or by 0.04 × 10²¹ V/m² where it is small.", "The remaining notes are on the crystal's structure and ground state.", "The magnetic order is undecided, since the lowest states are too close to rank with confidence.", "The electrons with a U may settle in several states, and this is the lowest that a search found in this cell.", "The ground state's Fermi level lies about 0.3 eV below a gap of about 3.0 eV, with 2 holes between them for every 22 atoms.", "The crystal comes out as a metal with its U, which suits insulators: a U favours moments, and an order of charges or orbitals that would open a gap can be missed."]}, "run_times": {"this_property": ["r²SCAN+U+rVV10 single point with electric field gradients, 2 runs (22 atoms, spin-polarised): 82 s (150 k-points) and 1.9 min (288 k-points) on 16 vCPUs (Intel Xeon).", "r²SCAN+U+rVV10 single point (22 atoms, 150 k-points, spin-polarised): 2.0 min on 16 vCPUs (Intel Xeon).", "Together these used 84 vCPU-minutes."]}}